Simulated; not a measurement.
{"formula": "C10H12AgN3O6", "space_group": "P-1", "property": "effective masses", "method": {"name": "r²SCAN+rVV10 without spin–orbit coupling or phonons, as the bare bands' conductivity masses, averaged over each edge's carriers at 300 K", "program": "The DFT code and BoltzTraP2 26.3.1"}, "notes": ["A carrier's mass is the harmonic mean over directions.", "The distance to the next band is the least at one k-point, among the states within 0.1 eV of the edge.", "A density-of-states mass gives the effective density of states at 300 K, and can lie under the conductivity mass where a band isn't parabolic.", "Values are capped at 50 mₑ. A heavier mass is only rough, and the interpolation's noise can make it far too light.", "Coordinates of k are in the reciprocal axes of the conventional cell.", "The remaining notes are on the crystal's structure and ground state.", "r²SCAN+rVV10 puts Cu's and Ag's filled d levels too high, so such a compound's gap is typically 0.6 to 1.1 eV too narrow, and can close."], "caution": "Some of these results are doubtful; see the notes after them.", "structure": {"cell": {"a": 7.751, "b": 8.441, "c": 10.298, "alpha": 80.69, "beta": 70.34, "gamma": 73.93}, "sites": [["Ag", "2i", 0.1939, 0.0381, 0.4413], ["C", "2i", 0.0233, 0.6699, 0.6964], ["C", "2i", 0.0223, 0.1957, 0.0676], ["C", "2i", 0.0921, 0.6467, 0.9097], ["C", "2i", 0.1075, 0.1097, 0.1654], ["C", "2i", 0.1121, 0.5763, 0.7906], ["C", "2i", 0.3389, 0.9492, 0.6926], ["C", "2i", 0.438, 0.8561, 0.7817], ["C", "2i", 0.4415, 0.356, 0.3763], ["C", "2i", 0.457, 0.7437, 0.5405], ["C", "2i", 0.4513, 0.3015, 0.2535], ["O", "2i", 0.0711, 0.3001, 0.615], ["O", "2i", 0.1583, 0.6649, 0.191], ["O", "2i", 0.1985, 0.7466, 0.3659], ["O", "2i", 0.2187, 0.4212, 0.7668], ["O", "2i", 0.4202, 0.924, 0.8955], ["O", "2i", 0.4649, 0.3156, 0.9365], ["N", "2i", 0.082, 0.1761, 0.2824], ["N", "2i", 0.0971, 0.7039, 0.3133], ["N", "2i", 0.347, 0.8936, 0.576], ["H", "2i", 0.0388, 0.6212, 0.6008], ["H", "2i", 0.0453, 0.1392, 0.9741], ["H", "2i", 0.1628, 0.5776, 0.9831], ["H", "2i", 0.1732, 0.373, 0.7062], ["H", "2i", 0.1977, -0.0136, 0.1512], ["H", "2i", 0.2503, 0.0712, 0.7177], ["H", "2i", 0.3557, 0.4768, 0.4077], ["H", "2i", 0.3751, 0.3776, 0.1856], ["H", "2i", 0.3901, 0.3209, 0.8763], ["H", "2i", 0.4117, 0.6696, 0.123], ["H", "2i", 0.4802, 0.8403, 0.9581], ["H", "2i", 0.4608, 0.7046, 0.4443]], "relaxed_in": "r²SCAN+rVV10", "starting_structure": "a measured one from the Crystallography Open Database"}, "values": {"electron_mass_mₑ": 3.6, "electron_masses_by_direction_mₑ": {"at 5° from [01−1]": 1.4, "at 11° from [011]": 12, "at 8° from the normal to the bc plane": 40}, "electron_density_of_states_mass_mₑ": 5.4, "effective_density_of_conduction_states_at_300_K_per_cm3": 3.1e+20, "conduction_bottom_at": "zone-boundary point k = (0, 0.5, 0.5)", "distance_to_the_next_conduction_band_eV": 0.12, "hole_mass_mₑ": 29, "hole_masses_by_direction_mₑ": {"at 2° from b": 15, "at 10° from the normal to the bc plane": 40, "at 12° from c": "over 50"}, "hole_density_of_states_mass_mₑ": 12, "effective_density_of_valence_states_at_300_K_per_cm3": 1e+21, "valence_top_at": "zone-boundary point k = (0, 0.5, 0)", "distance_to_the_next_valence_band_eV": 0.39}, "ground_state": {"method": "r²SCAN+rVV10", "program": "dft", "energy_above_hull_meV_per_atom": 343, "magnetic_order": "none"}, "notes_on_the_results": {"notes": ["The valence band comes within 0.02 eV of its top at the zone-boundary point k = (0, 0.5, 0.5) too.", "Holes, whose edge lies at the zone-boundary point k = (0, 0.5, 0): 15.3 mₑ at 2° from b, 40.3 at 10° from the normal to the bc plane and 73 at 12° from c, with a harmonic mean of 28.9. Their band comes within 0.02 eV of that edge at the zone-boundary point k = (0, 0.5, 0.5), where the gap counts as direct. Their density-of-states mass, with all bands and valleys, is 11.7 mₑ. At the edge's own wavevector, the next band lies 0.47 eV lower. Among the states within 0.1 eV of the edge, that vertical distance falls to about 0.39 eV.", "HSE06 puts the valence top at zone-boundary point k = (0.5, 0.5, 0.5), so the holes' masses may differ from these.", "The remaining notes are on the crystal's structure and ground state.", "Its volume ends 8% smaller than in the measured structure from which it began. The calculation leaves out thermal and zero-point expansion."], "on_the_method": {"known_error": "We have no test on crystals of molecules or on bands as narrow as its electrons' and holes', whose masses depend strongly on the functional, and whose real carriers often hop as small polarons."}}, "run_times": {"this_property": ["r²SCAN+rVV10 single point with band energies, 5 runs (64 atoms, 18 k-points): from 12 s (bands at 51 k-points) to 2.6 min (bands at 320 k-points) on 16 vCPUs, summing to 5.8 min.", "BoltzTraP2, band interpolation and Boltzmann transport (64 atoms, 6 bands, 398 irreducible k-points): 5 s on 4 vCPUs (Intel Xeon).", "Together these used 93 vCPU-minutes."]}}